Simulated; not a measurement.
{"formula": "Ca3Al3NbSi2O14", "space_group": "P321", "property": "point defect", "of": {"defect": "Mg on Al's site"}, "method": {"name": "r²SCAN supercell at one k-point, searched from several starting structures in PBEsol, relaxed in VASP, given its energies by single points in our DFT code, corrected for its size, and set against HSE06's band edges", "program": "VASP 6.6.1 for the supercells' structures, with our DFT code for their energies, our DFT code for the band edges and the permittivity, and pydefect 0.10.1 for the correction", "known_error": "Twenty-four acceptors' levels were 0.26 eV from measured ones on average, and mostly too deep, and localised holes were up to 0.8 eV too deep; formation energies were 0.5 eV off for Schottky and Frenkel pairs, nearly all in halides, and a like calculation of neutral oxygen vacancies was 0.8 eV off. All those tests but the oxygen vacancies' had VASP's energies for the supercells, and not our DFT code's. The cells weren't relaxed again in our DFT code, which would usually change the energies only slightly. A capture's relaxation and emission peak are more sensitive to that."}, "notes": ["Charges from +3 to −1 were calculated, in a supercell of 69 atoms whose images lie 9.4 Å apart. There, at one mean-value k-point, away from Γ, VASP relaxed 19 defect structures with PBEsol, and then, with r²SCAN, the best at each charge that the defect held. A relaxation stops, often at its first step in the second functional, once it is predicted to gain under 4 meV more in the first or 8 meV in the second, and that gain is counted. One that runs out of steps may have up to 50 meV left. The size correction (after Kumagai and Oba) uses a static permittivity of 14.0 to 17.0 by axis.", "This Mg has no valence electron left to give once the defect's charge is −1, so at +3 the further holes are on the host's atoms. Only the nearest neighbours are listed, so longer bonds may be left out. In such a compound of Nb, HSE06's gap may be too wide as well as too narrow, and the levels' depths err with it. The edges' error also passes into the formation energies of charged states, and of those with a shallow or localised carrier.", "The remaining notes are on the crystal's structure and ground state.", "In a wide-gap oxide of Ti, V, Nb, Ta, Mo or W, the gap in r²SCAN is typically 0 to 15% below the measured edge of absorption, by our tests."], "caution": "Some of these results are doubtful; see the notes after them.", "values": {"host_band_gap_eV": 5.59, "stable_charges": null, "transition_levels": [{"charges": "+3/0", "above_valence_band_eV": null, "below_conduction_band_eV": null}, {"charges": "0/-1", "above_valence_band_eV": 1.43, "below_conduction_band_eV": 4.16, "kind": "hole localised at the defect"}], "formation_energy_with_fermi_level_at_valence_band_top_eV": {"+3": null, "+2": null, "+1": null, "0": 1.98, "-1": 3.41}, "formation_energy_with_fermi_level_in_mid_gap_eV": 0.61, "growth_for_these_energies": {"favours_the_defect": "most", "chemical_potentials_from_elements_at_0_K_eV": {"Mg": -5.14, "Al": -6.62}, "in_equilibrium_with": ["the phases into which the crystal would decompose, in its place", "O₂ gas at 1000 K and 1 bar", "solid Al₂O₃ from the Materials Project", "solid MgAl₂O₄ from the Materials Project"]}, "unpaired_electrons": {"+3": null, "0": 1, "-1": 0}, "capture_of_a_carrier": {"charge_before": 0, "captures": "electron", "zero_phonon_line_eV": 4.16, "relaxation_energy_eV": 1.76, "mean_phonon_energy_meV": 69, "huang_rhys_factor": 25.6, "classical_barrier_to_nonradiative_capture_eV": 0.82, "emission_peak_if_radiative_eV": 2.4, "emission_width_at_300_K_eV": 0.88}}, "structure": {"cell": {"a": 8.011, "c": 4.911}, "sites": [["Ca", "3e", 0.4232, 0, 0], ["Al", "3f", 0.7435, 0, 0.5], ["Nb", "1a", 0, 0, 0], ["Si", "2d", "1/3", "2/3", 0.4558], ["O", "2d", "1/3", "2/3", 0.7812], ["O", "6g", 0.0905, 0.2269, 0.7579], ["O", "6g", 0.155, 0.6835, 0.3197]], "relaxed_in": "r²SCAN", "starting_structure": "a calculated one from the Materials Cloud three-dimensional crystals database, as copied in the data set Massive Atomic Diversity"}, "ground_state": {"method": "r²SCAN", "program": "our DFT code", "energy_above_hull_meV_per_atom": 17, "magnetic_order": "none"}, "notes_on_the_results": {"notes": ["Aligned by the mean electrostatic potential, HSE06's valence-band top lies 0.77 eV below r²SCAN's, and its conduction-band bottom 0.39 eV above r²SCAN's, whose gap is 4.43 eV with the supercell's settings. Unless it is said below, a deep level stays put while those edges move, so its depth changes by that edge's shift.", "The formation energies and levels are from single points in our DFT code with r²SCAN, at the same k-point, on the structures that VASP relaxed: the perfect cell's and the defect's at charges of +3, +2, +1, 0 and −1, and also as the trapped hole distorts it. The elements' energies are our DFT code's too, as the chemical potentials are. The structures, the spins, the orbitals that decide which states count and the relaxation that follows a capture are VASP's. So are r²SCAN's own gap and band edges above, and the energy by which the perfect crystal traps a carrier, which therefore compares only roughly with the energies here.", "The level (+3/0) isn't settled, since if the localised hole comes out too deep, it comes out too near the valence band. At the level (0/−1) the hole is localised on a pair of O that were 2.99 Å apart. Its energy is taken from the orbital that it empties, in the distorted cell with that orbital filled, since r²SCAN would spread it out, and moves with the valence-band top from r²SCAN to HSE06.", "At a charge of −1, it has 4 O at 1.93 Å, where Al had 4 O at 1.77 Å. At a charge of +3, it has 5 O at 1.86 to 2.16 Å, where Al had 4 O at 1.77 Å (of which 1 O is now 2.71 Å away), and lies 0.9 Å off the site, and one O atom has moved 1.5 Å off its site, and two O have formed a bond of 1.44 Å. At a charge of 0 the defect has the localised hole. It is shared by two O, which close from 2.99 to 2.37 Å and hold 48% and 41% of its orbital.", "At a charge of +1 it or the atoms near it can rearrange, but the best such structure that was found didn't come out stable: it has 5 O at 1.94 to 2.22 Å, where Al had 4 O at 1.77 Å, and lies 0.3 Å off the site, and one O atom has moved 1.4 Å off its site, and two O have formed a bond of 1.50 Å.", "These energies put the crystal 17 meV per atom above its competing phases of other formulas, which is within the functional's error, so it is taken as level with them, which narrows the chemical potentials' range or fixes them.", "At a charge of 0 the defect can capture an electron from the conduction-band bottom, which frees 4.16 eV. The atoms then move, by 4.4 amu^½ Å in mass-weighted distance, and give 1.76 eV to phonons, so the emission peaks at 2.40 eV. Of that relaxation, 0.50 eV is the correction for the cell's size, mostly for the ions' polarisation beyond it. The motion and its forces are only those within the cell. By the forces that set off that motion, the phonons' mean energy is 69 meV, and so the Huang–Rhys factor is 26. That makes the band 0.82 eV wide at half its height in the cold, and 0.88 eV at 300 K. The two states' parabolas cross 0.82 eV up, which is the classical barrier to capture without light. Any error in HSE06's gap passes into these energies. Stiff modes rule the phonons' mean energy, so the Huang–Rhys factor is a lower bound. The electron is taken from its band's edge, though by this method it first traps itself in this crystal, by 0.92 eV, which would lower the zero-phonon line by as much. In our tests in GaN, this method's emission peaks were 0.15 to 0.9 eV too low.", "By this method a hole also traps itself in the perfect crystal, by 1.19 eV, so no more than the rest of its depth binds it to the defect.", "O₂ is taken as no richer than at 1000 K and 1 bar, and all else is at 0 K. With the Fermi level less than 2.18 eV below the conduction-band bottom its energy is below zero, so it would form until it had pushed the Fermi level back.", "With two or more holes, this defect may have a lower structure than the search found, since two O atoms can then bond, and not every pair was tried. So the values that this is likeliest to change aren't given, and the others are for the structures that were found.", "At one or more charges, the potentials at the distant atoms, on which the correction for the supercell's size is aligned, disagree among themselves. So that correction is unusually uncertain there, and the values that it's likeliest to spoil aren't given."]}, "run_times": {"this_property": ["Our DFT code, r²SCAN single point (23 atoms, 36 k-points): 12 s on 4 vCPUs (AMD EPYC).", "Our DFT code, HSE06 single point with band energies (23 atoms, 36 k-points, bands at 5 k-points): 79 s on 16 vCPUs (AMD EPYC).", "Our DFT code, r²SCAN single point with band energies (23 atoms, 72 k-points, bands at 4 k-points): 16 s on 4 vCPUs (AMD EPYC).", "Our DFT code, r²SCAN DFPT Γ-point phonons, permittivity and Born charges with their ground state (23 atoms, 36 k-points, further k-points of its own for the field's response): 42 s on 16 vCPUs (AMD EPYC).", "pydefect, finite-size charge corrections, 28 runs: 2 to 3 s each on 4 vCPUs, summing to 66 s.", "Our DFT code, r²SCAN single point, 7 runs (69 atoms, 1 k-point): from 10 s to 2.1 min (spin-polarised) on 4 vCPUs (Intel Xeon), summing to 5.2 min.", "Our DFT code, r²SCAN single point with band energies (23 atoms, 72 k-points, bands at 13 k-points): 46 s on 4 vCPUs (Intel Xeon).", "Its runs, timed or not, include those on the perfect crystal, and any on an element, but not those behind its hull of competing phases."]}}